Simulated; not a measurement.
{"formula": "Rb4(O2)3", "space_group": "P1", "property": "a calculation that gave no result", "of": {"calculation": "the vibrations' shifts with pressure"}, "method": {"name": "the vibrations' shifts with pressure, for the crystal as relaxed in r²SCAN", "program": "dft"}, "notes": ["The remaining notes are on the crystal's structure and ground state.", "r²SCAN can give a metal moments that are too large, or that the real one lacks, and can choose the wrong order."], "caution": "The crystal's structure or ground state is in some doubt; see the notes after the results.", "structure": {"cell": {"a": 7.86, "b": 7.918, "c": 7.929, "alpha": 108.76, "beta": 107.68, "gamma": 109.5}, "sites": [["Rb", "1a", 0, 0, 0], ["Rb", "1a", 0.0148, 0.5128, 0.009], ["Rb", "1a", 0.1264, 0.4082, 0.5231], ["Rb", "1a", 0.4009, 0.2871, 0.8976], ["Rb", "1a", 0.5059, 0.8895, 0.6077], ["Rb", "1a", 0.5258, 0.9097, 0.1191], ["Rb", "1a", 0.6036, 0.3811, 0.4903], ["Rb", "1a", 0.9006, 0.7829, 0.3974], ["O", "1a", 0.0117, 0.6827, 0.7215], ["O", "1a", 0.1992, 0.8291, 0.7649], ["O", "1a", 0.2536, 0.9517, 0.3081], ["O", "1a", 0.2696, 0.0887, 0.481], ["O", "1a", 0.2954, 0.424, 0.2389], ["O", "1a", 0.4493, 0.5872, 0.2526], ["O", "1a", 0.5613, 0.6378, 0.8079], ["O", "1a", 0.7005, 0.6615, 0.9816], ["O", "1a", 0.7255, 0.1863, 0.003], ["O", "1a", 0.7743, 0.3269, 0.1916], ["O", "1a", 0.8079, 0.1296, 0.5393], ["O", "1a", 0.957, 0.1488, 0.7009]], "relaxed_in": "r²SCAN", "starting_structure": "a measured one from the Crystallography Open Database"}, "ground_state": {"method": "r²SCAN", "program": "dft", "energy_above_hull_meV_per_atom": 0, "magnetic_order": "ferromagnetic", "kind_of_order_is_decided_in_this_method": false}, "notes_on_the_results": {"notes": ["No shifts with pressure are given, since the atoms move on by up to 0.12 Å once they are relaxed more tightly, even with no strain.", "The remaining notes are on the crystal's structure and ground state.", "The crystal's relaxation began in space group I-43d with 20 atoms in the primitive cell, and didn't keep that symmetry.", "The magnetic order is undecided, since the lowest states are too close to rank with confidence.", "The crystal's O₂ or O₃ groups have unpaired electrons, which r²SCAN spreads into a band. The superoxides of K, Rb and Cs are really insulators (Kováčik et al., 2012, arXiv:1206.1423), and this crystal may well be one too."]}, "run_times": {"this_calculation": ["r²SCAN relaxation in a fixed cell, 11 runs (40 atoms, 140 k-points, spin-polarised): from 19 min (5 steps) to 73 min (10 steps) on 16 vCPUs (AMD EPYC), summing to 6.5 h."]}}